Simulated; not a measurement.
{"formula": "Sr3CoPtO6", "space_group": "C2/c", "property": "band gap and magnetic moments under pressure", "method": {"name": "r²SCAN+U (U = 2.3 eV on Co), from cells of slightly less and more volume with the shape and atoms relaxed, at 0 K", "program": "dft", "known_error": "In our tests of r²SCAN on nine mostly stiff crystals without moments, the gap's dE/d ln V was on average 1.0 eV from the measured one and its dE/dP 7 meV per GPa, though a soft crystal's error per GPa can be many times that, and those tests say nothing of a magnet's slopes."}, "notes": ["The slopes leave out spin–orbit coupling, which can change them.", "The remaining notes are on the crystal's structure and ground state.", "In our tests on oxides, the gap in r²SCAN with a U missed measured ones by 0.5 eV on average, and was about as often too wide as too narrow.", "r²SCAN+U can choose the wrong magnetic order, or give one to a crystal that really has none.", "With a U, an order of the d orbitals can distort a crystal far more than it really does."], "caution": "Some of these results are doubtful; see the notes after them.", "structure": {"cell": {"a": 9.334, "b": 9.603, "c": 6.679, "beta": 92.2}, "sites": [["Sr", "4e", 0, 0.1129, 0.25], ["Sr", "8f", 0.1836, 0.4312, 0.3859], ["Co", "4e", 0, 0.746, 0.25], ["Pt", "4c", 0.25, 0.25, 0], ["O", "8f", 0.0589, 0.3453, 0.0355], ["O", "8f", 0.1269, 0.0873, 0.9058], ["O", "8f", 0.2234, 0.3158, 0.7131]], "relaxed_in": "r²SCAN+U (U = 2.3 eV on Co)", "starting_structure": "a calculated one from the Materials Cloud three-dimensional crystals database, as copied in the data set Massive Atomic Diversity"}, "values": {"gap_slope_with_pressure_meV_per_GPa": 5.7, "gap_slope_with_log_volume_eV": -0.69, "least_direct_gap_slope_with_log_volume_eV": -1.65, "log_moment_slope_with_log_volume": 0.0, "hydrostatic_bulk_modulus_GPa": 121}, "ground_state": {"method": "r²SCAN+U", "program": "dft", "energy_above_hull_meV_per_atom": 0, "band_gap_eV": 2.82, "band_gap_with_spin_orbit_eV": 2.75, "magnetic_order": "ferromagnetic", "kind_of_order_is_decided_in_this_method": false}, "notes_on_the_results": {"notes": ["With 2% less and more volume (steps of 0.02 in ln V), and the shape and atoms relaxed, in the same magnetic order, the pressure changes by +2.54 and −2.32 GPa, which is a bulk modulus of 121 GPa. Each 1% of volume changes a by 0.31%, b by 0.37% and c by 0.33%, and the angles too.", "The r²SCAN+U gap changes by +12 meV when squeezed and by −15 meV when stretched, so dE/d ln V is −0.69 eV and dE/dP is 5.7 meV per GPa.", "The least direct gap changes by +33 meV when squeezed and by −33 meV when stretched, so its dE/d ln V is −1.65 eV and its dE/dP is 13.6 meV per GPa.", "The integral of the spin density's size, which is 0.28 μB per atom, changes by +0.01% when squeezed and by −0.01% when stretched, so d ln m/d ln V is 0.00. The net moment doesn't change.", "Its elastic constants didn't settle whether the structure is mechanically stable, and these results are for it with its symmetry kept.", "A slope of under 1 eV in the volume is within the method's error, so even its sign is unsure.", "The remaining notes are on the crystal's structure and ground state.", "The crystal's relaxation began in space group R-3c with 22 atoms in the primitive cell, and didn't keep that symmetry.", "The magnetic order is undecided, since the lowest states are too close to rank with confidence.", "The gap depends on the order: in r²SCAN+U and on the same k-points, another state, with opposed spins and no net moment, has a gap that is 0.17 eV wider."]}, "run_times": {"this_property": ["r²SCAN+U relaxation in a fixed cell, 7 runs (22 atoms, 128 k-points, spin-polarised): from 29 s (1 step) to 68 s (5 steps) on 16 vCPUs (AMD EPYC), summing to 5.8 min.", "r²SCAN+U single point with band energies, 3 runs (22 atoms, 128 k-points, spin-polarised): from 31 s (bands at 61 k-points) to 39 s (bands at 49 k-points) on 16 vCPUs (AMD EPYC), summing to 1.7 min.", "Together these used 2.0 vCPU-hours."]}}